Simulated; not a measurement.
{"formula": "C32H30N4O10", "space_group": "P-1", "property": "spin–orbit splittings at the band edges", "method": {"name": "r²SCAN with spin–orbit coupling", "program": "dft", "known_error": "In our tests on 11 semiconductors with no atom heavier than tellurium, r²SCAN's split-off energies were typically 5% under the measured ones (in Carrier and Wei, arXiv:cond-mat/0403409), while its gaps are usually too narrow, and its spin splittings have had only one test against measurement (Sakano et al., arXiv:1205.3005)."}, "notes": ["The bands, and so the gap, were made self-consistent with spin–orbit coupling, with no atom moved.", "The crystal has an inversion, which with time reversal keeps every level twofold, so no band's spins are split.", "Coordinates of k are in the reciprocal axes of the conventional cell.", "The remaining notes are on the crystal's structure and ground state.", "In a crystal of molecules, the gap in r²SCAN+rVV10 was typically 35 to 45% narrower than by G₀W₀ in our tests."], "values": {"r²SCAN_gap_without_the_coupling_eV": 3.04, "r²SCAN_gap_with_the_coupling_eV": 3.04, "valence_top_at": "zone-boundary point k = (0.5, 0.5, 0.5)", "conduction_bottom_at": "zone-boundary point k = (0, 0.5, 0)", "valence_spin_splitting_meV": 0, "valence_spin_splitting_coefficient_α_eV_Å": 0, "conduction_spin_splitting_meV": 0, "conduction_spin_splitting_coefficient_α_eV_Å": 0}, "structure": {"cell": {"a": 7.692, "b": 9.747, "c": 10.537, "alpha": 82.74, "beta": 67.11, "gamma": 73.21}, "sites": [["C", "2i", -0.0001, 0.3167, 0.412], ["C", "2i", 0.0502, 0.7532, 0.3544], ["C", "2i", 0.096, 0.1189, 0.5989], ["C", "2i", 0.1017, 0.6543, 0.4476], ["C", "2i", 0.1159, 0.7135, 0.9718], ["C", "2i", 0.1595, 0.0159, 0.6912], ["C", "2i", 0.1831, 0.0962, 0.4548], ["C", "2i", 0.2414, 0.5676, 0.9902], ["C", "2i", 0.3017, 0.8939, 0.6423], ["C", "2i", 0.3265, 0.963, 0.4035], ["C", "2i", 0.386, 0.8637, 0.4988], ["C", "2i", 0.397, 0.2886, 0.6922], ["C", "2i", 0.4352, 0.5752, 0.9927], ["C", "2i", 0.4532, 0.3578, 0.141], ["C", "2i", 0.4682, 0.1857, 0.7781], ["C", "2i", 0.471, 0.2643, 0.5531], ["H", "2i", 0.029, 0.6055, 0.6658], ["H", "2i", 0.0941, 0.0374, 0.8006], ["H", "2i", 0.1099, 0.186, 0.0726], ["H", "2i", 0.1205, 0.7351, 0.2443], ["H", "2i", 0.1567, 0.5201, 0.0859], ["H", "2i", 0.2147, 0.5557, 0.4133], ["H", "2i", 0.2195, 0.9642, 0.0392], ["H", "2i", 0.266, 0.4979, 0.9084], ["H", "2i", 0.2865, 0.386, 0.7358], ["H", "2i", 0.3537, 0.816, 0.711], ["H", "2i", 0.3013, 0.0133, 0.138], ["H", "2i", 0.2917, 0.224, 0.2164], ["H", "2i", 0.4147, 0.2016, 0.8883], ["H", "2i", 0.4104, 0.6405, 0.078], ["H", "2i", 0.4224, 0.3404, 0.4814], ["O", "2i", 0.0223, 0.29, 0.0698], ["O", "2i", 0.141, 0.8245, 0.996], ["O", "2i", 0.25, 0.0449, 0.0632], ["O", "2i", 0.3791, 0.2598, 0.1232], ["O", "2i", 0.4333, 0.3968, 0.2528], ["N", "2i", 0.1372, 0.1972, 0.3644], ["N", "2i", 0.398, 0.9362, 0.2676]], "relaxed_in": "r²SCAN+rVV10", "starting_structure": "a measured one from the Crystallography Open Database"}, "ground_state": {"method": "r²SCAN+rVV10", "program": "dft", "energy_above_hull_meV_per_atom": 170, "magnetic_order": "none"}, "notes_on_the_results": {"notes": ["Without the coupling, neither edge is a threefold level that lies clear of the other bands, so no split-off energy is given.", "The remaining notes are on the crystal's structure and ground state.", "Its volume ends 7% smaller than in the measured structure from which it began. The calculation leaves out thermal and zero-point expansion."]}, "run_times": {"this_property": ["r²SCAN single point, 2 runs (76 atoms): 7 s (18 k-points) and 16 s (75 k-points) on 16 vCPUs (AMD EPYC).", "r²SCAN single point with band energies, 3 runs (76 atoms, 18 k-points): from 12 s (bands at 30 k-points) to 33 s (bands at 96 k-points) on 16 vCPUs (AMD EPYC), summing to 66 s.", "r²SCAN+SOC single point with band energies (76 atoms, 18 k-points, with a search for the band edges over many further k-points): 21 s on 16 vCPUs (AMD EPYC).", "Together these used 29 vCPU-minutes."]}}